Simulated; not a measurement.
{"formula": "Co2ZnAl", "space_group": "P4/mmm", "property": "magnetic ground state among collinear orders", "method": {"name": "r²SCAN", "program": "dft", "known_error": "On metals of V to Ni other than oxides and halides in our tests, it told rightly whether a magnet has a net moment or is an antiferromagnet in 82 of 96, made strong magnets' net moments 14% too large on average, and gave moments to 13 of 22 that have no magnetic order. Its competing phases and elements may have used any of our builds. Put on one zero, their energies agreed within 0.13 meV per atom in nine of ten, but about one magnetic run in fifty ended in another state."}, "notes": ["The moments are spins alone, and a site's is that within a sphere whose radius is about 0.4 of its atom's shortest bond.", "r²SCAN puts the magnetic metals Cr, Fe and Co too low in energy beside many of their compounds, so one that has been made can seem unstable, most of all where that element is among its competing phases.", "Plain r²SCAN's moments in the antiferromagnetic metals that we tested were about right where the measured ones are large, but 1 to 2 μB too high where those are about 2 μB or less. Plain r²SCAN also gives moments, small or large, to many metals that have no magnetic order."], "caution": "Some of these results are doubtful; see the notes after them.", "values": {"magnetic_order": "antiferromagnetic", "kind_of_order_is_decided_in_this_method": true, "net_moment_μB_per_formula_unit": 0.0, "site_moments_μB": {"Co": [1.09, -1.09]}, "list_of_orders": [{"order": "the ground state's order (spins opposed in all of the Co–Co pairs at 2.82 Å, half at 2.88 Å, half at 4.03 Å and all at 4.08 Å)", "energy_meV_per_magnetic_atom": -62}, {"order": "spins opposed in all of the Co–Co pairs at 2.82 Å, half at 2.88 Å, half at 4.03 Å and half at 4.08 Å (0.8 μB on Co)", "energy_meV_per_magnetic_atom": -55}, {"order": "spins opposed in all of the Co–Co pairs at 2.82 Å, 3/4 at 2.88 Å, 1/4 at 4.03 Å and half at 4.08 Å (0.8 μB on Co)", "energy_meV_per_magnetic_atom": -47}, {"order": "spins opposed in all of the Co–Co pairs at 2.82 Å, all at 2.88 Å, none at 4.03 Å and none at 4.08 Å (0.8 μB on Co)", "energy_meV_per_magnetic_atom": -44}, {"order": "parallel spins", "energy_meV_per_magnetic_atom": 0}]}, "structure": {"cell": {"a": 4.069, "c": 2.808}, "sites": [["Co", "2e", 0, 0.5, 0.5], ["Zn", "1a", 0, 0, 0], ["Al", "1c", 0.5, 0.5, 0]], "relaxed_in": "r²SCAN", "starting_structure": "a calculated one from the Alexandria database"}, "ground_state": {"method": "r²SCAN", "program": "dft", "energy_above_hull_meV_per_atom": 102}, "notes_on_the_results": {"notes": ["By their coarse meshes of k-points, the list's energies can be several meV off.", "Another structure of this formula, one built by analogy with a form of Rh₂ZnAl, in space group Fm-3m, lies 6 meV per atom below the crystal.", "Spins are opposed in all of the Co–Co pairs at 2.81 Å and in half at 2.88 Å. The spins form alternating (111) layers, 2.0 Å apart.", "This is the lowest state found from 13 collinear starts. The list's distances and energies, per Co, are from rougher runs with fewer k-points, on the structure relaxed from parallel spins. With the two compared states relaxed and with the full k-points, this state lies 69 meV per Co below parallel spins. The list leaves out further states, from −37 up.", "In its magnetic order, a distortion strains the crystal by up to 2.6%, which is averaged out in the structure that is given."]}}